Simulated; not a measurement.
{"formula": "LaZn", "space_group": "Pnma", "property": "electric field gradients and quadrupole couplings", "method": {"name": "r²SCAN", "program": "dft", "known_error": "In our tests on 74 crystals, 83 quadrupole couplings of various elements lay typically 10% from the measured ones, and within 25% four times in five, though small ones can be far off."}, "notes": ["The gradients are for atoms at rest. Vzz is the tensor's principal value of largest size. A coupling is the size of eQVzz/h, for the isotope's tabulated quadrupole moment Q (Stone, IAEA, INDC(NDS)-0833, 2021)."], "caution": "Some of these results are doubtful; see the notes after them.", "structure": {"cell": {"a": 6.793, "b": 4.7, "c": 6.599}, "sites": [["La", "4c", 0.1413, 0.25, 0.1392], ["Zn", "4c", 0.0567, 0.25, 0.606]], "relaxed_in": "r²SCAN", "starting_structure": "a calculated one from the Open Quantum Materials Database"}, "values": {"sites": {"La": {"Vzz_1e21_V_per_m2": 14.9, "asymmetry": 0.54, "Vzz_axis": "at 56° to its shortest bond (to Zn)", "isotope": "139La", "quadrupole_coupling_size_MHz": 74.1, "highest_NQR_line_MHz": 15.4}, "Zn": {"Vzz_1e21_V_per_m2": 4.28, "asymmetry": 0.13, "isotope": "67Zn", "quadrupole_coupling_size_MHz": 12.6, "highest_NQR_line_MHz": 3.77}}}, "ground_state": {"method": "r²SCAN", "program": "dft", "energy_above_hull_meV_per_atom": 31, "magnetic_order": "none"}, "notes_on_the_results": {"notes": ["At Zn, a coarser mesh of k-points may change the gradient by up to a quarter, or by 0.04 × 10²¹ V/m² where it is small.", "The remaining notes are on the crystal's structure and ground state.", "The crystal lies 31 meV per atom above another structure of this formula, a measured one (COD 9008827) in space group Pm-3m."]}, "run_times": {"this_property": ["r²SCAN single point with electric field gradients, 2 runs (8 atoms): 12 s (882 k-points) and 39 s (1,872 k-points) on 16 vCPUs."]}}